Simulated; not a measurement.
{"formula": "Ti3Cu3O", "space_group": "Fd-3m", "property": "magnetic moments under pressure", "method": {"name": "r²SCAN, from cells of slightly less and more volume with the shape and atoms relaxed, at 0 K", "program": "dft", "known_error": "In our tests of r²SCAN on three strongly magnetic metals, the net moment's fall with pressure was within 12% of the measured one in two of them, but three times too small in YFe₂, and in 29 crystals whose d ln m/d ln V was 1 or more, another meta-GGA found no magnetic order in half, and typically differed by a factor of two in the rest."}, "notes": ["The remaining notes are on the crystal's structure and ground state.", "r²SCAN binds monovalent Cu in oxides too weakly against divalent Cu and the metal, by about 0.1 eV for each Cu atom in our test against measurement. So it makes Cu₂O unstable against CuO and Cu, though the real one is stable."], "caution": "The crystal's structure or ground state is in some doubt; see the notes after the results.", "values": {"log_moment_slope_with_log_volume": 2.11, "hydrostatic_bulk_modulus_GPa": 168}, "structure": {"origin_choice": 2, "cell": {"a": 11.166}, "sites": [["Ti", "48f", 0.439, 0.125, 0.125], ["Cu", "16c", 0, 0, 0], ["Cu", "32e", 0.2087, 0.2087, 0.2087], ["O", "16d", 0.5, 0.5, 0.5]], "relaxed_in": "r²SCAN", "starting_structure": "a measured one from the Crystallography Open Database"}, "ground_state": {"method": "r²SCAN", "program": "dft", "energy_above_hull_meV_per_atom": 5, "magnetic_order": "ferromagnetic"}, "notes_on_the_results": {"notes": ["With 2% less and more volume (steps of 0.02 in ln V), and the shape and atoms relaxed, in the same magnetic order, the pressure changes by +3.52 and −3.22 GPa, which is a bulk modulus of 168 GPa.", "The integral of the spin density's size, which is 0.22 μB per atom, changes by −4.44% when squeezed and by +4.00% when stretched, so d ln m/d ln V is 2.11. The net moment changes by −0.059 and +0.050 μB per formula unit.", "The remaining notes are on the crystal's structure and ground state.", "DFT often gives a metal weak moments that the real one lacks, so this one's may not be real."]}, "run_times": {"this_property": ["r²SCAN relaxation in a fixed cell, 3 runs (28 atoms, 7×7×7 k-mesh, spin-polarised): from 2.3 min (3 steps) to 4.5 min (4 steps) on 16 vCPUs (Intel Xeon), summing to 9.3 min."]}}